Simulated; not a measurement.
{"formula": "Ca5Sn3Br16", "space_group": "Cm", "property": "Bader charges", "method": {"name": "r²SCAN+rVV10, with Bader's analysis of the density", "program": "our DFT code", "known_error": "In our tests on over 100 crystals, our DFT code's and VASP's mean charges of an element differed by 0.01 e in the median, and by about 0.3 e at most, in perchlorates, where our DFT code's match a calculation with all the electrons."}, "notes": ["Sites are numbered by element in the order of the structure's list, and are given only where an element's atoms differ by 0.05 e or more.", "A Bader charge is not an oxidation state: in a salt it's usually smaller, and in an alloy it also counts how the atoms share the space.", "Our own script averages the atoms' charges, and gives any maximum of the density on a bond between two like atoms of a non-metal or metalloid to those atoms.", "The values leave out spin–orbit coupling.", "The remaining notes are on the crystal's structure and ground state.", "The gap of a halide in r²SCAN+rVV10 is typically 25 to 35% too narrow, by our tests."], "structure": {"cell": {"a": 14.787, "b": 8.449, "c": 13.051, "beta": 90.12}, "sites": [["Ca", "2a", 0, 0, 0], ["Ca", "2a", 0.1646, 0, 0.267], ["Ca", "2a", 0.4975, 0, 0.7639], ["Ca", "4b", 0.4153, 0.2484, 0.498], ["Sn", "2a", 0.6629, 0, 0.5001], ["Sn", "4b", 0.2477, 0.2484, -0.0008], ["Br", "2a", 0.1592, 0, 0.8715], ["Br", "2a", 0.3234, 0, 0.1341], ["Br", "2a", 0.3426, 0, 0.6268], ["Br", "2a", 0.4946, 0, 0.3741], ["Br", "2a", 0.6688, 0, 0.8658], ["Br", "2a", 0.8361, 0, 0.6184], ["Br", "2a", 0.8381, 0, 0.1237], ["Br", "2a", 0.9969, 0, 0.3793], ["Br", "4b", 0.0738, 0.2602, 0.6286], ["Br", "4b", 0.0854, 0.2349, 0.1306], ["Br", "4b", 0.2543, 0.2509, 0.3741], ["Br", "4b", 0.4186, 0.2559, 0.8769]], "relaxed_in": "r²SCAN+rVV10", "starting_structure": "a calculated one from the Alexandria database"}, "values": {"mean_charges_e": {"Ca": 1.56, "Sn": 1.19, "Br": -0.71}, "charges_of_unlike_sites_e": {"Br1": -0.65, "Br2": -0.64, "Br3": -0.78, "Br4": -0.72, "Br5": -0.67, "Br6": -0.71, "Br7": -0.65, "Br8": -0.79, "Br9": -0.71, "Br10": -0.71, "Br11": -0.73, "Br12": -0.73}, "mean_basin_volumes_Å3": {"Ca": 13.8, "Sn": 23.4, "Br": 41.2}}, "ground_state": {"method": "r²SCAN+rVV10", "program": "our DFT code", "energy_above_hull_meV_per_atom": 26, "magnetic_order": "none"}, "notes_on_the_results": {"notes": ["The basins leave out 2% of the cell, where the density is under 0.001 electrons per bohr³."]}, "run_times": {"this_property": ["Our DFT code, r²SCAN+rVV10 single point with Bader charges (24 atoms, 48 k-points): 46 s on 16 vCPUs (Intel Xeon)."]}}